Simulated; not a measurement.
{"material": "LaSn₃ on AlGaAs₂(110)", "family": "metallic compounds on III–V and II–VI semiconductors", "design": {"semiconductor": "AlGaAs2", "face": "(110)", "contact": "LaSn3"}, "name": "LaSn₃ on AlGaAs₂(110)", "semiconductor": "AlGaAs2", "semiconductor_face": "(110)", "contact": "LaSn3", "contact_structure": "relaxed from COD 5910073", "contact_space_group": "Pm-3m", "spin": "none, so any magnetic order is left out", "terminating_element": null, "segregated_element": null, "method": "Periodic cells of alternating semiconductor and contact, each with two interfaces and its own orientation of the contact, which takes the strain. The learned potential PET-MAD chose each cell's endings and arrangement. Our DFT code then relaxed all but the semiconductor's middle in r²SCAN (with that build's own PAW datasets, at 480 eV). That build's own runs of the bulk crystals set its energies and levels against tables of the crystals' lattices, energies of formation and HSE06 band edges. Those tables and the comparison with measurements were made beforehand, with older builds of our DFT code. A barrier joins r²SCAN's Fermi level to the bulk's HSE06 band edges through the electrostatic potential in that middle, with spin–orbit coupling in the valence edge. It and the interface energy are means of the cell's two interfaces. The interface energy is against the bulk semiconductor and the strained contact, whose strain energy is the learned potential's, at the chemical potentials given, which are in the middle of any range that is left free, and against the pure element for any added atoms. That with no reservoir has each cell at the potentials that favour it least, of those that the two crystals allow with the difference between the two mixed elements held as given. A relaxation has settled once its forces are under 0.12 eV/Å and the next step promises under 0.03 eV, or once they are under 0.35 eV/Å and two steps have gained under 0.03 eV.", "check_against_measurements": {"summary": "This method failed its comparison with measurements on such contacts. Against 47 published barriers of cleanly laid contacts on III–V crystals, nearly all pure metals and two on an antimony-covered face, it was 0.30 eV off (root mean square), and 0.19 eV too low on average. The difference between two contacts on one crystal was 0.22 eV off, which is worse than the 0.17 eV of predicting none, though the difference between two semiconductors under one metal did beat that. These compounds, the ordered alloys and interface energies are unchecked. So these values are this method's, and aren't known to be a real contact's.", "properties": {}}, "notes": ["arsenic's chemical potential is against its layers as r²SCAN relaxed them, which lie much further apart than in grey arsenic", "every interface is clean and at 0 K; the search lets the outer 3 to 4 Å of each crystal mix, which for a reactive metal can take up most or all of the contact, as that may be only 11 Å thick", "the search is short and can miss the lowest arrangement, and the barriers have no image lowering or band bending", "the k-mesh is shifted to leave out the zone's centre, so states at a band's very edge aren't sampled; a negative barrier means that the Fermi level lies in the band, and its size is rough", "VASP supplied the band edges' small steps from the k-mesh to the true extrema, and the spin–orbit shift", "the two mixed elements' chemical potentials differ as the energies of formation of AlAs and GaAs do, or as nearly as the contact allows", "AlGaAs₂ is an ordered crystal, which stands for the alloy with equal parts", "a parent compound's calculated gap is 0.2 to 0.4 eV too narrow, so this crystal's is probably narrower than the real alloy's"], "caution": "Some of these results are doubtful; see the notes after them.", "electron_barrier_eV": 1.06, "hole_barrier_eV": 0.68, "hse06_band_gap_eV": 1.74, "interface_energy_J_per_m2": 0.27, "interface_energy_with_no_reservoir_J_per_m2": 1.01, "values_are": "means over the cells", "cells_without_a_result": 0, "barrier_standard_error_eV": 0.1, "barrier_standard_error_is": "from the 0.14 eV by which such a contact's cells usually scatter", "chemical_potentials_against_the_elements_eV": {"Al": -0.79, "Ga": -0.45, "As": -0.45, "La": -1.31, "Sn": -0.44}, "cells": [{"contact_face": "(110)", "contact_strains_percent": [2.5, 2.3], "area_angstrom2": 68.3, "formula": "Al19As41Ga19La12Sn24", "electron_barrier_eV": 1.1, "hole_barrier_eV": 0.64, "interface_energy_J_per_m2": 0.22, "rough_electron_barriers_at_the_semiconductors_upper_and_lower_faces_from_the_field_in_its_middle_eV": [1.21, 0.99], "k_mesh": [4, 4, 1], "largest_force_eV_per_angstrom": 0.076, "relaxation_settled": true, "thickest_mixed_layer_angstrom": 0.0, "contact_atoms": 36, "contact_atoms_over_3.6_angstrom_from_the_semiconductors": 22, "structure_from_the_learned_potential": {"lattice_angstrom": [[4.015, 5.667, 0.0], [-8.029, 5.667, 0.0], [-2.044, 0.039, 42.144]], "species": ["Sn", "Sn", "Sn", "Sn", "La", "La", "Sn", "La", "As", "As", "Ga", "As", "Al", "As", "Al", "Al", "As", "As", "As", "Ga", "As", "Ga", "Ga", "Al", "Al", "Al", "As", "As", "As", "Ga", "As", "Ga", "As", "Ga", "As", "Al", "Al", "Al", "As", "As", "As", "Ga", "As", "Ga", "As", "Ga", "As", "Al", "Al", "Al", "As", "As", "As", "Ga", "As", "Ga", "As", "Ga", "As", "Al", "Al", "Al", "As", "As", "As", "Ga", "As", "Ga", "As", "Ga", "As", "As", "As", "As", "Al", "Al", "Al", "Ga", "Ga", "As", "Ga", "As", "As", "As", "Al", "As", "As", "La", "La", "La", "Sn", "Sn", "Sn", "Sn", "Sn", "Sn", "Sn", "La", "La", "Sn", "Sn", "Sn", "Sn", "Sn", "Sn", "La", "La", "Sn", "Sn", "Sn", "Sn", "Sn", "Sn", "La", "La"], "cartesian_positions_angstrom": [[1.119, 5.861, -17.285], [-1.239, 2.61, -17.294], [-4.955, 5.635, -16.839], [-3.136, 8.11, -16.408], [-0.088, 8.534, -15.375], [-3.926, 11.156, -15.208], [-5.723, 8.035, -14.856], [-0.197, 4.378, -14.714], [-1.806, 1.662, -14.06], [-2.036, 6.81, -14.022], [-4.301, 5.87, -13.967], [-3.929, 10.021, -12.226], [-2.1, 8.402, -12.068], [-4.1, 4.185, -12.105], [-5.948, 8.674, -12.036], [-1.966, 2.853, -11.969], [0.008, 4.305, -11.864], [-5.996, 7.102, -10.122], [-2.033, 7.053, -10.029], [-3.976, 11.317, -10.131], [2.024, 7.079, -10.004], [-4.042, 5.638, -10.045], [0.01, 5.705, -9.914], [-6.0, 8.49, -8.058], [-2.037, 8.495, -8.034], [-1.998, 2.838, -8.017], [-4.013, 9.935, -8.067], [-4.028, 4.22, -8.036], [0.014, 4.227, -7.979], [-4.015, 5.667, -6.022], [-2.007, 7.089, -6.022], [4.015, 5.667, -6.022], [-6.022, 7.089, -6.022], [-0.0, 5.667, -6.022], [-2.007, 1.422, -6.022], [-2.007, 8.5, -4.015], [2.007, 2.833, -4.015], [-2.007, 2.833, -4.015], [-4.015, 4.245, -4.015], [-4.015, 9.911, -4.015], [-0.0, 4.245, -4.015], [-4.015, 5.667, -2.007], [-2.007, 7.089, -2.007], [4.015, 5.667, -2.007], [-6.022, 7.089, -2.007], [-0.0, 5.667, -2.007], [-2.007, 1.422, -2.007], [-2.007, 8.5, -0.0], [-6.022, 8.5, -0.0], [-2.007, 2.833, -0.0], [-4.015, 4.245, 0.0], [-4.015, 9.911, 0.0], [-0.0, 4.245, 0.0], [-4.015, 5.667, 2.007], [-2.007, 7.089, 2.007], [4.015, 5.667, 2.007], [-6.022, 7.089, 2.007], [-0.0, 5.667, 2.007], [-2.007, 1.422, 2.007], [-2.007, 8.5, 4.015], [-6.022, 8.5, 4.015], [-2.007, 2.833, 4.015], [-4.015, 4.245, 4.015], [-4.015, 9.911, 4.015], [-0.0, 4.245, 4.015], [-4.015, 5.667, 6.022], [-2.007, 7.089, 6.022], [4.015, 5.667, 6.022], [-6.022, 7.089, 6.022], [-0.0, 5.667, 6.022], [-2.007, 1.422, 6.022], [-4.007, 4.203, 7.967], [-3.995, 9.887, 8.007], [-0.041, 4.252, 8.053], [-6.046, 8.568, 7.962], [-2.016, 2.786, 8.089], [-1.99, 8.438, 8.124], [-3.964, 5.826, 9.779], [-3.952, 11.315, 9.994], [-6.009, 7.168, 9.891], [-0.106, 5.645, 10.094], [1.978, 7.012, 10.172], [-2.003, 7.193, 10.269], [-4.214, 4.271, 11.637], [-2.174, 3.022, 12.051], [0.005, 4.068, 12.104], [-3.871, 10.126, 12.124], [-6.215, 7.213, 12.75], [-1.938, 8.391, 13.42], [2.01, 5.674, 13.626], [-3.704, 5.552, 13.86], [-0.957, 5.158, 14.641], [-2.869, 2.846, 15.065], [-7.203, 5.495, 15.48], [-4.966, 8.722, 15.498], [2.012, 5.66, 16.963], [-2.04, 8.367, 16.82], [0.0, 2.842, 17.007], [-4.248, 5.648, 17.017], [-5.005, 8.561, 18.621], [-1.087, 5.697, 18.415], [-7.135, 5.661, 18.636], [-3.029, 2.886, 18.495], [-0.043, 2.875, 20.328], [-3.981, 5.658, 20.267], [1.931, 5.723, 20.251], [-2.018, 8.508, 20.177], [-7.056, 5.747, 21.884], [-3.026, 2.919, 21.81], [-5.14, 8.524, 21.937], [-1.014, 5.671, 21.85], [2.036, 5.48, 23.59], [-2.173, 8.621, 23.453], [-0.152, 2.761, 23.716], [-4.072, 5.74, 23.507]]}, "structure_relaxed_in_r2scan": {"lattice_angstrom": [[4.015, 5.667, 0.0], [-8.029, 5.667, 0.0], [-2.063, 0.066, 42.248]], "species": ["Sn", "Sn", "Sn", "Sn", "La", "La", "Sn", "La", "As", "As", "Ga", "As", "Al", "As", "Al", "Al", "As", "As", "As", "Ga", "As", "Ga", "Ga", "Al", "Al", "Al", "As", "As", "As", "Ga", "As", "Ga", "As", "Ga", "As", "Al", "Al", "Al", "As", "As", "As", "Ga", "As", "Ga", "As", "Ga", "As", "Al", "Al", "Al", "As", "As", "As", "Ga", "As", "Ga", "As", "Ga", "As", "Al", "Al", "Al", "As", "As", "As", "Ga", "As", "Ga", "As", "Ga", "As", "As", "As", "As", "Al", "Al", "Al", "Ga", "Ga", "As", "Ga", "As", "As", "As", "Al", "As", "As", "La", "La", "La", "Sn", "Sn", "Sn", "Sn", "Sn", "Sn", "Sn", "La", "La", "Sn", "Sn", "Sn", "Sn", "Sn", "Sn", "La", "La", "Sn", "Sn", "Sn", "Sn", "Sn", "Sn", "La", "La"], "cartesian_positions_angstrom": [[1.108, 5.765, -17.306], [-1.206, 2.538, -17.291], [-5.005, 5.531, -16.828], [-3.121, 8.095, -16.492], [-0.015, 8.422, -15.378], [-4.015, 11.123, -15.215], [-5.743, 7.967, -14.895], [-0.205, 4.337, -14.696], [-1.713, 1.714, -13.99], [-1.989, 6.806, -13.988], [-4.243, 5.848, -14.009], [-3.96, 10.021, -12.239], [-2.11, 8.424, -12.08], [-4.104, 4.205, -12.11], [-5.964, 8.661, -12.038], [-1.963, 2.9, -11.923], [0.024, 4.343, -11.854], [-6.017, 7.102, -10.115], [-2.038, 7.07, -10.033], [-3.993, 11.317, -10.135], [2.025, 7.093, -9.982], [-4.052, 5.652, -10.051], [0.01, 5.729, -9.903], [-6.008, 8.493, -8.056], [-2.039, 8.501, -8.032], [-1.998, 2.846, -8.004], [-4.019, 9.941, -8.068], [-4.028, 4.232, -8.04], [0.011, 4.24, -7.983], [-4.015, 5.667, -6.022], [-2.007, 7.089, -6.022], [4.015, 5.667, -6.022], [-6.022, 7.089, -6.022], [0.0, 5.667, -6.022], [-2.007, 1.422, -6.022], [-2.007, 8.5, -4.015], [2.007, 2.833, -4.015], [-2.007, 2.833, -4.015], [-4.015, 4.245, -4.015], [-4.015, 9.911, -4.015], [0.0, 4.245, -4.015], [-4.015, 5.667, -2.007], [-2.007, 7.089, -2.007], [4.015, 5.667, -2.007], [-6.022, 7.089, -2.007], [0.0, 5.667, -2.007], [-2.007, 1.422, -2.007], [-2.007, 8.5, 0.0], [-6.022, 8.5, 0.0], [-2.007, 2.833, 0.0], [-4.015, 4.245, 0.0], [-4.015, 9.911, 0.0], [0.0, 4.245, 0.0], [-4.015, 5.667, 2.007], [-2.007, 7.089, 2.007], [4.015, 5.667, 2.007], [-6.022, 7.089, 2.007], [0.0, 5.667, 2.007], [-2.007, 1.422, 2.007], [-2.007, 8.5, 4.015], [-6.022, 8.5, 4.015], [-2.007, 2.833, 4.015], [-4.015, 4.245, 4.015], [-4.015, 9.911, 4.015], [0.0, 4.245, 4.015], [-4.015, 5.667, 6.022], [-2.007, 7.089, 6.022], [4.015, 5.667, 6.022], [-6.022, 7.089, 6.022], [0.0, 5.667, 6.022], [-2.007, 1.422, 6.022], [-4.012, 4.212, 7.969], [-3.987, 9.89, 7.992], [-0.033, 4.266, 8.06], [-6.039, 8.575, 7.951], [-2.016, 2.807, 8.072], [-1.987, 8.433, 8.12], [-3.967, 5.825, 9.792], [-3.944, 11.334, 9.954], [-6.006, 7.187, 9.884], [-0.104, 5.657, 10.105], [1.99, 7.028, 10.14], [-2.014, 7.197, 10.268], [-4.194, 4.234, 11.629], [-2.154, 3.02, 12.02], [-0.006, 4.105, 12.149], [-3.807, 10.201, 12.089], [-6.227, 7.24, 12.727], [-1.973, 8.39, 13.404], [2.041, 5.646, 13.591], [-3.72, 5.552, 13.831], [-0.983, 5.243, 14.812], [-2.941, 2.818, 15.054], [-7.183, 5.501, 15.452], [-4.944, 8.716, 15.559], [1.977, 5.674, 16.975], [-2.044, 8.34, 16.846], [-0.037, 2.799, 16.985], [-4.235, 5.59, 17.038], [-5.072, 8.497, 18.692], [-1.027, 5.714, 18.395], [-7.139, 5.603, 18.635], [-3.037, 2.838, 18.555], [-0.041, 2.847, 20.319], [-3.97, 5.611, 20.328], [1.945, 5.694, 20.304], [-2.028, 8.474, 20.214], [-7.055, 5.679, 21.913], [-3.015, 2.905, 21.867], [-5.054, 8.569, 22.064], [-1.05, 5.67, 21.916], [2.02, 5.471, 23.665], [-2.189, 8.581, 23.526], [-0.106, 2.693, 23.746], [-4.125, 5.699, 23.612]]}}, {"contact_face": "(110)", "contact_strains_percent": [-3.4, -3.6], "area_angstrom2": 91.0, "formula": "Al28As60Ga32La18Sn36", "electron_barrier_eV": 1.02, "hole_barrier_eV": 0.72, "interface_energy_J_per_m2": 0.33, "rough_electron_barriers_at_the_semiconductors_upper_and_lower_faces_from_the_field_in_its_middle_eV": [0.91, 1.12], "k_mesh": [4, 2, 1], "largest_force_eV_per_angstrom": 0.079, "relaxation_settled": true, "thickest_mixed_layer_angstrom": 0.4, "contact_atoms": 54, "contact_atoms_over_3.6_angstrom_from_the_semiconductors": 40, "structure_from_the_learned_potential": {"lattice_angstrom": [[8.029, 0.0, 0.0], [0.0, 11.333, 0.0], [1.252, 3.131, 47.25]], "species": ["Sn", "Sn", "Sn", "Sn", "Sn", "La", "La", "Sn", "La", "La", "Ga", "As", "As", "As", "Ga", "Ga", "Ga", "As", "As", "Al", "Al", "Al", "As", "As", "As", "Al", "As", "As", "As", "As", "Ga", "Ga", "Ga", "Ga", "Al", "Al", "Al", "Al", "As", "As", "As", "As", "Ga", "As", "Ga", "As", "Ga", "As", "Ga", "As", "Al", "Al", "Al", "Al", "As", "As", "As", "As", "Ga", "As", "Ga", "As", "Ga", "As", "Ga", "As", "Al", "Al", "Al", "Al", "As", "As", "As", "As", "Ga", "As", "Ga", "As", "Ga", "As", "Ga", "As", "Al", "Al", "Al", "Al", "As", "As", "As", "As", "Ga", "As", "Ga", "As", "Ga", "As", "Ga", "As", "As", "As", "As", "As", "Al", "Al", "Al", "Al", "Ga", "Ga", "Ga", "Ga", "As", "As", "As", "As", "As", "As", "As", "Al", "Al", "Al", "Al", "As", "Ga", "As", "Ga", "Ga", "As", "As", "Ga", "La", "La", "As", "Sn", "Sn", "La", "Sn", "La", "La", "Sn", "Sn", "Sn", "Sn", "Sn", "Sn", "La", "La", "La", "Sn", "Sn", "Sn", "Sn", "Sn", "Sn", "Sn", "Sn", "Sn", "La", "La", "La", "Sn", "Sn", "Sn", "Sn", "Sn", "Sn", "Sn", "Sn", "Sn", "La", "La", "La", "Sn", "Sn", "Sn"], "cartesian_positions_angstrom": [[1.505, 0.408, -18.069], [6.232, 3.905, -18.062], [3.761, 7.67, -17.913], [1.355, 5.791, -17.888], [7.247, 10.463, -16.83], [4.394, 1.424, -16.704], [6.636, 6.874, -16.591], [3.731, 4.663, -16.459], [0.539, 2.95, -16.07], [2.22, 9.636, -15.509], [7.968, 11.403, -14.227], [2.214, 1.322, -14.196], [6.133, 1.71, -14.172], [1.769, 7.088, -14.095], [4.428, 11.193, -14.122], [7.819, 5.513, -14.076], [3.906, 5.835, -14.037], [5.907, 7.219, -13.883], [8.024, 9.977, -12.138], [2.063, 2.735, -12.128], [1.946, 8.468, -12.065], [6.014, 2.874, -12.03], [3.991, 4.258, -12.118], [4.011, 9.904, -12.046], [0.043, 4.177, -12.033], [6.036, 8.539, -11.913], [5.999, 1.418, -10.057], [2.006, 1.431, -10.053], [2.024, 7.103, -10.037], [6.052, 7.056, -9.99], [-0.0, 11.354, -10.076], [4.018, 5.648, -10.072], [3.989, 11.337, -10.026], [0.043, 5.646, -10.034], [6.016, 2.826, -8.037], [2.013, 2.833, -8.03], [2.003, 8.506, -8.024], [6.032, 8.496, -8.016], [8.028, 9.923, -8.057], [4.015, 4.247, -8.043], [4.016, 9.9, -8.03], [0.004, 4.229, -8.026], [8.029, 0.0, -6.022], [6.022, 7.089, -6.022], [8.029, 5.667, -6.022], [6.022, 1.422, -6.022], [4.015, 0.0, -6.022], [2.007, 7.089, -6.022], [4.015, 5.667, -6.022], [2.007, 1.422, -6.022], [6.022, 8.5, -4.015], [6.022, 2.833, -4.015], [2.007, 8.5, -4.015], [2.007, 2.833, -4.015], [8.029, 9.911, -4.015], [8.029, 4.245, -4.015], [4.015, 9.911, -4.015], [4.015, 4.245, -4.015], [8.029, 0.0, -2.007], [6.022, 7.089, -2.007], [8.029, 5.667, -2.007], [6.022, 1.422, -2.007], [4.015, 0.0, -2.007], [2.007, 7.089, -2.007], [4.015, 5.667, -2.007], [2.007, 1.422, -2.007], [6.022, 8.5, -0.0], [6.022, 2.833, -0.0], [2.007, 8.5, -0.0], [2.007, 2.833, -0.0], [8.029, 9.911, 0.0], [8.029, 4.245, 0.0], [4.015, 9.911, 0.0], [4.015, 4.245, 0.0], [8.029, 0.0, 2.007], [6.022, 7.089, 2.007], [8.029, 5.667, 2.007], [6.022, 1.422, 2.007], [4.015, 0.0, 2.007], [2.007, 7.089, 2.007], [4.015, 5.667, 2.007], [2.007, 1.422, 2.007], [6.022, 8.5, 4.015], [6.022, 2.833, 4.015], [2.007, 8.5, 4.015], [2.007, 2.833, 4.015], [8.029, 9.911, 4.015], [8.029, 4.245, 4.015], [4.015, 9.911, 4.015], [4.015, 4.245, 4.015], [8.029, 0.0, 6.022], [6.022, 7.089, 6.022], [8.029, 5.667, 6.022], [6.022, 1.422, 6.022], [4.015, 0.0, 6.022], [2.007, 7.089, 6.022], [4.015, 5.667, 6.022], [2.007, 1.422, 6.022], [4.001, 4.218, 7.987], [4.016, 9.906, 8.037], [0.004, 9.932, 8.04], [8.026, 4.221, 8.06], [6.042, 8.506, 8.02], [1.995, 2.816, 8.03], [6.014, 2.822, 8.039], [1.995, 8.494, 8.047], [4.03, 5.692, 9.916], [4.0, 11.344, 10.034], [7.992, 11.371, 10.04], [0.03, 5.607, 10.096], [6.059, 7.037, 9.993], [1.993, 1.435, 10.062], [1.995, 7.064, 10.072], [6.0, 1.466, 10.093], [4.072, 4.36, 11.932], [3.958, 9.919, 12.008], [7.957, 9.903, 11.988], [5.944, 8.473, 11.949], [1.958, 8.525, 12.053], [2.166, 2.832, 12.073], [6.012, 2.842, 12.146], [0.062, 4.235, 12.322], [3.898, 5.822, 13.904], [5.896, 7.28, 14.115], [3.325, 1.725, 14.174], [7.316, 10.674, 14.24], [5.804, 1.398, 14.194], [1.962, 7.43, 14.285], [7.952, 5.912, 14.335], [4.135, 9.798, 14.942], [0.536, 2.545, 15.046], [3.245, 3.962, 15.385], [7.258, 4.72, 16.886], [2.283, 0.372, 16.914], [2.231, 6.045, 17.142], [5.034, 7.786, 17.296], [4.955, 2.348, 17.15], [7.774, 9.681, 17.137], [7.749, 1.305, 18.582], [4.93, 10.688, 18.554], [2.445, 8.919, 18.783], [7.553, 6.959, 18.843], [4.934, 5.167, 18.908], [2.168, 3.093, 18.702], [2.336, 0.351, 20.645], [5.01, 7.983, 20.781], [7.669, 4.131, 20.582], [5.008, 2.222, 20.57], [7.605, 9.952, 20.502], [2.303, 6.082, 20.612], [4.99, 10.828, 22.382], [7.729, 6.963, 22.376], [2.356, 3.255, 22.286], [2.29, 8.869, 22.365], [5.02, 5.09, 22.338], [7.666, 1.34, 22.321], [7.656, 9.841, 24.006], [2.39, 6.022, 24.162], [5.01, 2.313, 24.093], [2.285, 0.46, 24.086], [5.01, 7.941, 24.067], [7.71, 4.176, 24.04], [2.301, 8.955, 25.753], [5.026, 5.044, 26.01], [7.686, 1.33, 25.812], [7.748, 7.028, 25.802], [2.494, 3.238, 25.932], [5.021, 10.863, 25.797], [5.027, 8.011, 27.325], [7.844, 4.167, 27.428], [2.358, 0.41, 27.534], [7.647, 9.933, 27.405], [2.402, 6.155, 27.679], [5.134, 2.32, 27.84]]}, "structure_relaxed_in_r2scan": {"lattice_angstrom": [[8.029, 0.0, 0.0], [0.0, 11.333, 0.0], [1.356, 3.142, 47.38]], "species": ["Sn", "Sn", "Sn", "Sn", "Sn", "La", "La", "Sn", "La", "La", "Ga", "As", "As", "As", "Ga", "Ga", "Ga", "As", "As", "Al", "Al", "Al", "As", "As", "As", "Al", "As", "As", "As", "As", "Ga", "Ga", "Ga", "Ga", "Al", "Al", "Al", "Al", "As", "As", "As", "As", "Ga", "As", "Ga", "As", "Ga", "As", "Ga", "As", "Al", "Al", "Al", "Al", "As", "As", "As", "As", "Ga", "As", "Ga", "As", "Ga", "As", "Ga", "As", "Al", "Al", "Al", "Al", "As", "As", "As", "As", "Ga", "As", "Ga", "As", "Ga", "As", "Ga", "As", "Al", "Al", "Al", "Al", "As", "As", "As", "As", "Ga", "As", "Ga", "As", "Ga", "As", "Ga", "As", "As", "As", "As", "As", "Al", "Al", "Al", "Al", "Ga", "Ga", "Ga", "Ga", "As", "As", "As", "As", "As", "As", "As", "Al", "Al", "Al", "Al", "As", "Ga", "As", "Ga", "Ga", "As", "As", "Ga", "La", "La", "As", "Sn", "Sn", "La", "Sn", "La", "La", "Sn", "Sn", "Sn", "Sn", "Sn", "Sn", "La", "La", "La", "Sn", "Sn", "Sn", "Sn", "Sn", "Sn", "Sn", "Sn", "Sn", "La", "La", "La", "Sn", "Sn", "Sn", "Sn", "Sn", "Sn", "Sn", "Sn", "Sn", "La", "La", "La", "Sn", "Sn", "Sn"], "cartesian_positions_angstrom": [[1.461, 0.44, -18.121], [6.167, 3.93, -18.052], [3.755, 7.651, -18.001], [1.342, 5.827, -17.893], [7.223, 10.451, -16.856], [4.397, 1.401, -16.664], [6.615, 6.904, -16.589], [3.701, 4.666, -16.462], [0.528, 2.983, -16.069], [2.226, 9.599, -15.568], [7.99, 11.377, -14.192], [2.227, 1.321, -14.201], [6.167, 1.694, -14.17], [1.787, 7.115, -14.077], [4.462, 11.12, -14.116], [7.849, 5.514, -14.109], [3.916, 5.851, -14.036], [5.924, 7.234, -13.876], [8.03, 9.972, -12.097], [2.056, 2.744, -12.138], [1.961, 8.473, -12.047], [6.026, 2.876, -12.037], [3.995, 4.258, -12.12], [4.016, 9.909, -12.007], [0.046, 4.198, -12.029], [6.037, 8.537, -11.894], [6.001, 1.432, -10.047], [2.007, 1.44, -10.052], [2.024, 7.096, -10.023], [6.052, 7.044, -9.978], [-0.002, 11.369, -10.066], [4.016, 5.65, -10.076], [3.994, 11.353, -10.02], [0.046, 5.642, -10.035], [6.018, 2.837, -8.034], [2.012, 2.839, -8.033], [2.009, 8.512, -8.024], [6.032, 8.5, -8.016], [8.031, 9.929, -8.051], [4.014, 4.254, -8.039], [4.021, 9.913, -8.027], [0.004, 4.24, -8.018], [8.029, 0.0, -6.022], [6.022, 7.089, -6.022], [8.029, 5.667, -6.022], [6.022, 1.422, -6.022], [4.015, 0.0, -6.022], [2.007, 7.089, -6.022], [4.015, 5.667, -6.022], [2.007, 1.422, -6.022], [6.022, 8.5, -4.015], [6.022, 2.833, -4.015], [2.007, 8.5, -4.015], [2.007, 2.833, -4.015], [8.029, 9.911, -4.015], [8.029, 4.245, -4.015], [4.015, 9.911, -4.015], [4.015, 4.245, -4.015], [8.029, 0.0, -2.007], [6.022, 7.089, -2.007], [8.029, 5.667, -2.007], [6.022, 1.422, -2.007], [4.015, 0.0, -2.007], [2.007, 7.089, -2.007], [4.015, 5.667, -2.007], [2.007, 1.422, -2.007], [6.022, 8.5, 0.0], [6.022, 2.833, 0.0], [2.007, 8.5, 0.0], [2.007, 2.833, 0.0], [8.029, 9.911, 0.0], [8.029, 4.245, 0.0], [4.015, 9.911, 0.0], [4.015, 4.245, 0.0], [8.029, 0.0, 2.007], [6.022, 7.089, 2.007], [8.029, 5.667, 2.007], [6.022, 1.422, 2.007], [4.015, 0.0, 2.007], [2.007, 7.089, 2.007], [4.015, 5.667, 2.007], [2.007, 1.422, 2.007], [6.022, 8.5, 4.015], [6.022, 2.833, 4.015], [2.007, 8.5, 4.015], [2.007, 2.833, 4.015], [8.029, 9.911, 4.015], [8.029, 4.245, 4.015], [4.015, 9.911, 4.015], [4.015, 4.245, 4.015], [8.029, 0.0, 6.022], [6.022, 7.089, 6.022], [8.029, 5.667, 6.022], [6.022, 1.422, 6.022], [4.015, 0.0, 6.022], [2.007, 7.089, 6.022], [4.015, 5.667, 6.022], [2.007, 1.422, 6.022], [4.002, 4.22, 7.978], [4.017, 9.909, 8.03], [0.004, 9.94, 8.037], [8.027, 4.223, 8.045], [6.047, 8.51, 8.014], [1.996, 2.817, 8.03], [6.016, 2.824, 8.04], [1.992, 8.498, 8.046], [4.025, 5.694, 9.905], [4.003, 11.343, 10.026], [7.991, 11.359, 10.054], [0.026, 5.609, 10.074], [6.055, 7.034, 9.969], [1.989, 1.427, 10.055], [1.992, 7.064, 10.062], [6.001, 1.461, 10.086], [4.068, 4.357, 11.912], [3.965, 9.925, 11.989], [7.949, 9.904, 12.007], [5.946, 8.459, 11.936], [1.957, 8.531, 12.045], [2.159, 2.84, 12.05], [6.004, 2.841, 12.142], [0.061, 4.243, 12.282], [3.904, 5.82, 13.883], [5.897, 7.267, 14.089], [3.295, 1.654, 14.16], [7.319, 10.685, 14.279], [5.809, 1.382, 14.166], [1.968, 7.424, 14.264], [7.962, 5.903, 14.303], [4.146, 9.856, 14.917], [0.531, 2.558, 15.014], [3.244, 3.943, 15.341], [7.258, 4.71, 16.853], [2.287, 0.386, 16.924], [2.241, 6.008, 17.109], [4.996, 7.825, 17.292], [4.977, 2.339, 17.125], [7.75, 9.728, 17.166], [7.719, 1.293, 18.725], [4.886, 10.682, 18.628], [2.393, 8.868, 18.874], [7.538, 6.94, 18.777], [4.902, 5.128, 18.939], [2.144, 3.07, 18.671], [2.318, 0.376, 20.693], [5.026, 7.968, 20.765], [7.671, 4.158, 20.582], [5.007, 2.219, 20.563], [7.61, 9.963, 20.556], [2.289, 6.089, 20.617], [4.988, 10.816, 22.364], [7.707, 6.953, 22.416], [2.339, 3.24, 22.301], [2.302, 8.899, 22.379], [5.028, 5.093, 22.354], [7.66, 1.361, 22.34], [7.64, 9.871, 24.05], [2.392, 6.031, 24.118], [5.016, 2.304, 24.103], [2.277, 0.46, 24.133], [5.019, 7.953, 24.079], [7.734, 4.177, 24.086], [2.305, 8.934, 25.781], [5.064, 5.085, 25.915], [7.709, 1.35, 25.85], [7.77, 7.078, 25.813], [2.541, 3.304, 26.081], [5.028, 10.846, 25.79], [5.054, 8.014, 27.344], [7.836, 4.226, 27.482], [2.376, 0.397, 27.55], [7.668, 9.93, 27.512], [2.378, 6.204, 27.739], [5.173, 2.344, 27.929]]}}], "notes_on_the_results": {"notes": ["in cell 1 the two interfaces together are rich in the semiconductor's anions, as the search could choose among a face's endings and add atoms; a real contact with fewer to draw on could have another barrier", "the search could add or remove atoms at the chemical potentials given, as if from a reservoir, and the interface energy includes what that gained; had the two crystals been their only source, with pure elements left over or the alloy's proportions shifted, the same cells would give 1.01 J/m², or less if those elements reacted in turn"]}, "run_times": ["structure search with the learned potential PET-MAD, 2 runs (115 to 174 atoms): 339 to 418 s each on 16 vCPUs (Intel Xeon).", "r²SCAN relaxation of a contact's cell in our DFT code (115 atoms): 305 s on 16 vCPUs (Intel Xeon).", "r²SCAN single point of a contact's cell in our DFT code, 2 runs (115 to 174 atoms): 116 to 143 s each on 32 vCPUs (AMD EPYC).", "r²SCAN single point of the bulk semiconductor in our DFT code (4 atoms): 3 s on 16 vCPUs (AMD EPYC).", "r²SCAN single points of the bulk references in our DFT code, 6 runs (1 to 4 atoms): 3 to 17 s each on 8 vCPUs (AMD EPYC, Intel Xeon).", "r²SCAN single points of the bulk references in our DFT code (1 atoms): 5 s on 16 vCPUs (AMD EPYC).", "r²SCAN relaxation of a contact's cell in our DFT code (174 atoms): 106 s on 32 vCPUs (AMD EPYC)."]}